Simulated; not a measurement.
{"material": "amorphous Si₇₁Al₂₉ oxide", "family": "silicate glasses and oxynitrides", "design": {"base": "Si", "second": "Al", "second_percent": 29, "third": null, "third_percent": 0, "fourth": null, "fourth_percent": 0, "nitrogen": 0}, "nominal_atomic_percent": {"Al": 10.16, "O": 64.97, "Si": 24.87}, "method": "One cell of this glass, which learned potentials quenched from the melt and DFT then relaxed. One cell's values scatter about the glass's. Springs kept the hot anions from pairing. So fast a quench leaves more disorder than a real glass has, and the composition may really crystallise or unmix. VASP then calculated the cells in r²SCAN+rVV10 at one k-point, without spin. A cell counts as relaxed if no force is over 0.15 eV/Å. A learned potential proposes how the ions follow a strain or a field, and directions in which it slides are pinned. That can leave one cell's modulus a fifth too high. The moduli are Voigt's averages, an upper bound. Neighbours are counted within 1.32 times the cation's usual distance to its three nearest anions, and their means are over the cations. The mean bond length averages each kind of bond's median. The formation energy is from the elements' crystals and molecules, whose runs had their own cutoff and k-meshes, with no correction. The electrons' responses are plain r²SCAN's. The spectrum is of independent electrons on a finer mesh, with the empty bands raised by HSE06's shift. Tauc's line is fitted where α is 30,000 to 200,000 per cm, and no gap is given where it ends well below the cells' lowest transitions. The index is at 633 nm, from ε∞ in a finite field, with that spectrum's dispersion.", "check_against_measurements": {"summary": "Against measurements on dense films and bulk glasses of oxides and oxynitrides, this method's mean error, and its root-mean-square error in a change, were: density 1% low and 5% (45 cases); Young's modulus 18% low and 21% (29 cases); index 1% high and 3% (34 cases); dielectric constant κ 3% low and 37% (76 cases); Tauc gap 13% low and 23% (31 cases, and 1 with no value). Over amorphous materials of all sorts, they were 1% high and 2% for 50 bond lengths, and 1% high and 13% for 53 coordination numbers. No formation energy or thermal conductivity was compared.", "properties": {"density": {"bar": "met", "least_change_taken_as_resolved": "12%"}, "Young's modulus": {"bar": "missed, with an error in a change of 21% (23% among films), against a bar of 11% and 64% for predicting no change", "least_change_taken_as_resolved": "26%"}, "refractive index": {"bar": "missed, with an error in a change of 4.1% among films, against a bar of 3.5% and 19% for predicting no change", "least_change_taken_as_resolved": "7%"}, "dielectric constant κ": {"bar": "missed, with an error in a change of 37% (45% among films), against a bar of 15% and 90% for predicting no change", "least_change_taken_as_resolved": "57%"}, "Tauc gap": {"bar": "missed, with an error in a change of 23%, against a bar of 9% and 39% for predicting no change", "least_change_taken_as_resolved": "26%"}, "mean bond length": {"bar": "missed, with an error in a change of 2.7% among films, against a bar of 2% and 22% for predicting no change", "least_change_taken_as_resolved": "4%"}, "mean coordination number": {"bar": "missed, with an error in a change of 13% (15% among films), against a bar of 10% and 69% for predicting no change", "least_change_taken_as_resolved": "17%"}}}, "atoms_in_the_cell": {"Al": 10, "O": 65, "Si": 25}, "density_g_per_cm3": 2.419, "youngs_modulus_gpa": 84.344, "mean_coordination": 4.114, "mean_bond_length_angstrom": 1.667, "formation_energy_ev_per_atom": -3.002, "static_dielectric_constant": 4.757, "refractive_index": 1.513, "tauc_gap_ev": 6.783, "bulk_modulus_gpa": 49.41, "shear_modulus_gpa": 34.695, "electronic_dielectric_constant": 2.264, "hse06_gap_between_levels_at_gamma_ev": 5.883, "failures": [], "structure_from_the_learned_potential": {"cubic_cell_side_angstrom": 11.158, "positions_angstrom": {"Al": [[2.797, 6.157, 10.368], [1.595, 7.404, 1.49], [10.935, 4.99, 9.476], [7.128, 0.515, 7.968], [5.342, 0.128, 5.078], [2.51, 11.053, 5.282], [5.693, 8.737, 3.244], [9.624, 2.868, 10.822], [3.89, 4.124, 5.548], [8.934, 1.243, 4.215]], "O": [[5.494, 0.392, 8.535], [9.729, 6.509, 6.16], [5.131, 2.779, 10.921], [7.942, 2.546, 10.916], [10.655, 4.298, 4.842], [8.175, 8.589, 5.681], [3.009, 7.227, 9.022], [2.98, 1.406, 10.683], [3.769, 0.379, 4.05], [0.191, 4.828, 7.408], [4.567, 8.09, 4.37], [8.847, 7.851, 0.484], [10.433, 1.726, 0.666], [6.339, 6.993, 0.376], [5.663, 6.862, 9.011], [4.419, 6.907, 6.748], [10.799, 8.382, 4.848], [6.925, 4.412, 3.98], [1.274, 7.435, 3.123], [7.167, 8.139, 2.598], [10.187, 8.857, 7.343], [10.605, 1.872, 3.474], [3.298, 2.957, 4.349], [10.462, 6.613, 9.872], [6.766, 4.754, 10.253], [2.478, 3.537, 0.666], [10.915, 10.705, 1.883], [1.171, 10.713, 10.678], [8.44, 10.618, 8.34], [10.202, 2.045, 6.885], [1.622, 4.846, 9.341], [4.809, 9.391, 1.923], [9.026, 10.89, 5.004], [8.161, 5.878, 1.976], [3.746, 10.055, 10.779], [2.855, 4.182, 6.949], [0.277, 8.382, 0.586], [4.673, 9.093, 8.098], [4.054, 10.924, 6.323], [2.191, 7.489, 5.537], [8.864, 4.257, 6.853], [7.755, 2.122, 8.052], [5.517, 3.55, 6.003], [1.753, 9.79, 4.463], [1.213, 2.475, 8.193], [3.823, 5.573, 4.631], [6.755, 11.074, 6.285], [2.857, 11.004, 8.569], [6.644, 3.766, 1.583], [9.139, 3.726, 2.691], [10.096, 9.308, 9.853], [6.407, 10.092, 4.218], [4.051, 1.934, 1.943], [11.066, 0.044, 8.236], [7.971, 2.349, 5.102], [5.699, 1.801, 4.147], [0.622, 4.068, 2.471], [8.609, 0.793, 2.535], [2.16, 9.656, 1.676], [1.51, 5.858, 0.613], [3.112, 7.658, 0.606], [9.806, 3.496, 9.129], [1.353, 0.873, 6.1], [4.298, 5.416, 10.749], [10.92, 4.15, 11.148]], "Si": [[4.109, 1.894, 3.528], [7.692, 10.082, 5.306], [7.595, 7.268, 1.354], [10.089, 0.94, 1.99], [0.783, 9.982, 0.894], [9.073, 2.901, 7.713], [7.69, 4.478, 2.565], [6.575, 3.117, 4.907], [10.125, 7.946, 10.69], [5.74, 6.016, 10.377], [2.674, 11.098, 10.161], [10.576, 3.564, 3.407], [3.707, 2.477, 0.459], [3.603, 9.185, 0.964], [1.633, 4.024, 7.893], [6.614, 3.408, 11.15], [1.231, 8.288, 4.492], [0.438, 1.293, 7.33], [9.725, 8.117, 5.993], [9.918, 10.047, 8.412], [10.161, 4.987, 6.239], [1.1, 4.301, 0.949], [4.385, 7.507, 8.23], [4.328, 10.638, 7.948], [3.76, 7.029, 5.27]]}}, "structure_relaxed_by_dft": {"cubic_cell_side_angstrom": 11.136, "positions_angstrom": {"Al": [[2.787, 6.143, 10.343], [1.604, 7.398, 1.482], [10.912, 4.981, 9.447], [7.1, 0.516, 7.96], [5.328, 0.135, 5.06], [2.504, 11.042, 5.267], [5.69, 8.732, 3.243], [9.617, 2.857, 10.802], [3.875, 4.111, 5.522], [8.924, 1.245, 4.224]], "O": [[5.468, 0.387, 8.529], [9.716, 6.507, 6.16], [5.129, 2.768, 10.881], [7.937, 2.526, 10.898], [10.649, 4.288, 4.851], [8.152, 8.573, 5.68], [3.01, 7.206, 8.993], [2.968, 1.415, 10.632], [3.758, 0.371, 4.025], [0.183, 4.82, 7.419], [4.564, 8.084, 4.369], [8.819, 7.851, 0.489], [10.423, 1.719, 0.673], [6.314, 6.979, 0.399], [5.667, 6.874, 9.007], [4.432, 6.858, 6.729], [10.779, 8.359, 4.826], [6.9, 4.414, 3.982], [1.289, 7.4, 3.118], [7.164, 8.113, 2.622], [10.182, 8.861, 7.323], [10.594, 1.864, 3.479], [3.28, 2.944, 4.329], [10.426, 6.598, 9.854], [6.77, 4.75, 10.24], [2.472, 3.531, 0.665], [10.897, 10.672, 1.898], [1.163, 10.697, 10.668], [8.418, 10.605, 8.321], [10.172, 2.048, 6.867], [1.629, 4.839, 9.331], [4.818, 9.366, 1.908], [9.017, 10.874, 5.023], [8.154, 5.858, 1.965], [3.739, 10.047, 10.75], [2.842, 4.186, 6.917], [0.274, 8.357, 0.586], [4.655, 9.073, 8.04], [4.04, 10.925, 6.301], [2.193, 7.454, 5.534], [8.836, 4.258, 6.842], [7.715, 2.126, 8.034], [5.489, 3.533, 5.999], [1.767, 9.759, 4.462], [1.215, 2.472, 8.181], [3.834, 5.554, 4.593], [6.728, 11.061, 6.278], [2.828, 10.966, 8.536], [6.625, 3.75, 1.584], [9.118, 3.71, 2.711], [10.072, 9.301, 9.841], [6.401, 10.085, 4.207], [4.041, 1.912, 1.917], [11.046, 0.062, 8.241], [7.948, 2.343, 5.103], [5.683, 1.804, 4.131], [0.618, 4.07, 2.468], [8.59, 0.787, 2.55], [2.162, 9.61, 1.668], [1.505, 5.857, 0.605], [3.119, 7.636, 0.582], [9.782, 3.484, 9.113], [1.34, 0.879, 6.077], [4.29, 5.396, 10.718], [10.9, 4.143, 11.121]], "Si": [[4.096, 1.886, 3.502], [7.675, 10.07, 5.307], [7.582, 7.253, 1.364], [10.07, 0.931, 1.996], [0.778, 9.955, 0.898], [9.04, 2.899, 7.7], [7.672, 4.465, 2.567], [6.556, 3.114, 4.904], [10.096, 7.934, 10.67], [5.734, 6.006, 10.365], [2.656, 11.08, 10.129], [10.562, 3.557, 3.414], [3.702, 2.475, 0.437], [3.613, 9.159, 0.947], [1.638, 4.02, 7.882], [6.611, 3.393, 11.126], [1.235, 8.257, 4.485], [0.432, 1.299, 7.316], [9.708, 8.111, 5.983], [9.9, 10.038, 8.399], [10.14, 4.986, 6.237], [1.1, 4.302, 0.946], [4.386, 7.486, 8.202], [4.306, 10.619, 7.92], [3.763, 7.003, 5.255]]}}, "run_times": ["melt and quench on the learned potential PET-MAD-S 1.6, 3 runs (100 atoms): 3,756 to 4,648 s each on 4 vCPUs (Intel Xeon).", "r²SCAN+rVV10 relaxation in VASP, 6 runs (97 to 100 atoms): 275 to 786 s each on 16 vCPUs (AMD EPYC, Intel Xeon).", "r²SCAN response to a field in VASP, 4 runs (97 to 100 atoms): 789 to 2,468 s each on 16 vCPUs (AMD EPYC, Intel Xeon).", "r²SCAN response to a field in VASP (again, by damped steps, as the Born charges had missed their sum rule) (100 atoms): 1,087 s on 16 vCPUs (Intel Xeon).", "r²SCAN+rVV10 force constants in VASP, 4 runs (97 to 100 atoms): 350 to 526 s each on 16 vCPUs (AMD EPYC, Intel Xeon).", "r²SCAN+rVV10 elastic constants in VASP, 6 runs (97 to 100 atoms): 582 to 709 s each on 16 vCPUs (AMD EPYC, Intel Xeon).", "HSE06 levels in VASP, 4 runs (97 to 100 atoms): 104 to 177 s each on 16 vCPUs (AMD EPYC, Intel Xeon).", "r²SCAN optical spectrum in VASP, 4 runs (97 to 100 atoms): 331 to 830 s each on 16 vCPUs (AMD EPYC, Intel Xeon).", "melt and quench on the learned potential PET-MAD-S 1.6 (with VASP's single points, to correct its pressure), 3 runs (97 to 100 atoms): 5,642 to 8,806 s each on 4 vCPUs (AMD EPYC)."]}